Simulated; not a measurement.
{"formula": "Sb4(P2Se6)3", "space_group": "P2_1/c", "property": "surface energy and band edges", "of": {"face": "(1 0 0)", "termination": "Se (out of 3 Se), with Sb at 0.83 Å, P at 1.96 Å, Se at 2.40 Å, 2 Se (out of 3 Se) at 2.64 Å and Se at 3.03 Å beneath it as cut"}, "method": {"name": "r²SCAN+rVV10 on a slab", "program": "dft", "known_error": "In our r²SCAN tests on ten faces, ionisation energies were 0.8 eV too low on average and up to 1.7 (MgO and ZnO), and seven faces' affinities 0.4 eV off on average and up to 1.2; the surface energy is untested."}, "notes": ["Layers, chains or molecules can stay where the learned potential left them, with forces under the limit, so the outer atoms' moves are unsure.", "The cut isn't flat, but goes round some atoms.", "The cut breaks 2.3 Sb–Se (2.73 Å) bonds per nm², besides 2.3 Sb–Se (3.39 Å) contacts, for the two new faces together.", "The slab is bare and stoichiometric. A learned potential (PET-OMat) chose its cut and starting positions, from which r²SCAN+rVV10 relaxed it, with its middle held. A reconstruction may have been missed.", "The values leave out spin–orbit coupling.", "The remaining notes are on the crystal's structure and ground state.", "The gap in r²SCAN+rVV10 is typically 20 to 30% too narrow, by our tests."], "caution": "Some of these results are doubtful; see the notes after them.", "values": {"surface_energy_J_per_m2": 0.37, "ionisation_energy_eV": 5.6, "electron_affinity_eV": 3.95, "gap_at_face_eV": 1.65, "tensile_surface_stress_averaged_over_directions_N_per_m": 0.3, "outer_atoms_move_out_from_slab_middle_A": {"Se": 0.04}}, "structure": {"cell": {"a": 9.553, "b": 7.49, "c": 22.884, "beta": 113.64}, "sites": [["Sb", "4e", 0.0531, 0.0906, 0.343], ["Sb", "4e", 0.3896, 0.2129, 0.6422], ["P", "4e", 0.0752, 0.0704, 0.1439], ["P", "4e", 0.2472, 0.6491, 0.6856], ["P", "4e", 0.4229, 0.5477, 0.9513], ["Se", "4e", 0.1255, 0.1526, 0.0608], ["Se", "4e", 0.1483, 0.0537, 0.8811], ["Se", "4e", 0.1491, 0.2258, 0.7176], ["Se", "4e", 0.1578, 0.6498, 0.1077], ["Se", "4e", 0.1985, 0.5766, 0.9575], ["Se", "4e", 0.2242, 0.7487, 0.2698], ["Se", "4e", 0.4327, 0.1423, 0.3829], ["Se", "4e", 0.4739, 0.5356, 0.7025], ["Se", "4e", 0.4823, 0.1834, 0.053]], "relaxed_in": "r²SCAN+rVV10", "starting_structure": "a calculated one from the Materials Project", "slab": {"atoms": 168, "thickness_A": 26.3, "surface_cell": {"a": 7.49, "b": 22.88, "gamma": 90.0}}}, "ground_state": {"method": "r²SCAN+rVV10", "program": "dft", "energy_above_hull_meV_per_atom": 0, "magnetic_order": "none"}, "notes_on_the_results": {"notes": ["The surface energy isn't converged with thickness: a thinner slab gives 0.45 J/m².", "The gap at the face isn't converged with thickness: a thinner slab's is at most 0.81 eV.", "A calculation of the band edges in HSE06 failed.", "Another cut of this face gives 0.43 J/m²."]}, "run_times": {"this_property": ["The learned potential PET-OMat, first guess at the structure, which DFT may not use (56 atoms): 22 s on 4 vCPUs (AMD EPYC).", "The learned potential PET-OMat, screening and relaxations of candidate slabs, 3 runs (at most 128 atoms): from 2.6 min (1 face) to 16 min (13 faces) on 16 vCPUs (AMD EPYC), summing to 23 min.", "r²SCAN+rVV10 relaxation in a fixed cell, 9 runs (cell with vacuum): from 39 s (56 atoms, 6 k-points, 6 steps) to 6.6 min (168 atoms, 10 k-points, 8 steps) on 16 vCPUs, summing to 26 min.", "r²SCAN+rVV10 single point, 15 runs: from 17 s (56 atoms, 15 k-points) to 15 min (168 atoms, 24 k-points, cell with vacuum) on 16 vCPUs, summing to 42 min.", "r²SCAN+rVV10 single point with band energies, 5 runs: from 13 s (56 atoms, 9 k-points, bands at 1 k-point) to 10 min (168 atoms, 8 k-points, bands at 10 k-points, cell with vacuum) on 16 vCPUs, summing to 21 min.", "HSE06 single point with band energies (56 atoms, 4 k-points, bands at 3 k-points): 81 s on 32 vCPUs (AMD EPYC).", "HSE06 single point, 2 runs (cell with vacuum): 2.3 min (56 atoms, 4 k-points) and 7.2 min (112 atoms, 2 k-points) on 16 vCPUs (AMD EPYC).", "HSE06 single point, out of memory (112 atoms, 3 k-points, cell with vacuum): 55 s on 16 vCPUs (AMD EPYC).", "Together these used 33 vCPU-hours.", "These runs were for 4 cuts of its faces together."]}}